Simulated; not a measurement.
{"formula": "Sr4SnS5", "space_group": "I4", "property": "phonon spectrum", "method": {"name": "harmonic phonons by finite displacements in r²SCAN+rVV10", "program": "The DFT code for the forces and phonopy 4.13 for the interpolation, with our own scripts for the force constants and sums", "known_error": "In our tests of r²SCAN on insulators without moments, the highest optical frequency at Γ, without any longitudinal shift, was typically 1.3% from the measured one (91 crystals) and the entropy at 298 K 1.2% (62), with nine in ten within about 6 and 4%, but one soft polar mode was 30% too low."}, "notes": ["The force constants are from frozen waves at 4 distinct wavevectors, on a superlattice that is at least 12 Å across.", "The LO–TO splitting is from Born charges and ε∞ found by perturbation theory with r²SCAN.", "The optical frequencies at Γ are without the shift of the longitudinal modes.", "The sums over the modes are given whether or not the crystal survives to each temperature, and leave out anharmonicity and thermal expansion.", "An instability between the calculated wavevectors could be missed, as could a weak one to a uniform strain.", "The Debye temperature is that of a Debye spectrum with the same mean frequency, and can lie far from the usual one, which rests on the sound waves.", "The dispersion's lines are in the reciprocal axes of the conventional cell, and run from Γ up to the wave that doubles the primitive cell. A point with * is interpolated, which is least sure for the lowest branches, and can make a real mode imaginary. At ζ = 0 the longitudinal modes have their shift for that direction.", "Wavevectors q are in the reciprocal axes of the conventional cell. After ≡ comes the shortest equivalent one.", "The values leave out spin–orbit coupling.", "The remaining notes are on the crystal's structure and ground state.", "The gap in r²SCAN+rVV10 is typically 20 to 30% too narrow, by our tests."], "structure": {"cell": {"a": 9.461, "c": 6.015}, "sites": [["Sr", "8c", 0.1014, 0.2993, 0], ["Sn", "2a", 0, 0, 0.4887], ["S", "2a", 0, 0, 0.0578], ["S", "8c", 0.0999, 0.3, 0.4983]], "relaxed_in": "r²SCAN+rVV10", "starting_structure": "a calculated one from the Alexandria database"}, "values": {"has_imaginary_modes": false, "highest_frequency_cm-1": 290, "optical_frequencies_at_gamma_cm-1": [62, 62, 79, 99, 101, 101, 111, 113, 131, 131, 137, 143, 152, 152, 185, 192, 197, 203, 203, 212, 212, 212, 212, 226, 227, 227, 232], "highest_longitudinal_frequency_at_gamma_cm-1": 290, "frequencies_at_zone_boundary_cm-1": {"q = (1/2, 1/2, 0)": [49, 52, 56, 70, 72, 78, 81, 101, 104, 107, 113, 119, 120, 135, 138, 153, 163, 183, 192, 196, 202, 207, 208, 212, 212, 224, 226, 228, 262, 263], "q = (1/2, 0, 1/2)": [52, 55, 75, 82, 86, 94, 101, 103, 106, 110, 124, 137, 143, 150, 152, 159, 173, 185, 194, 198, 203, 204, 205, 208, 216, 233, 241, 250, 253, 269], "q = (0, 0, 1) ≡ (1, 0, 0)": [55, 55, 64, 70, 70, 75, 84, 86, 86, 86, 110, 110, 125, 143, 143, 162, 162, 190, 198, 199, 199, 204, 208, 211, 211, 222, 232, 241, 241, 246]}, "dispersion_cm-1": {"(ζ, 0, 0)": {"ζ = 0": [0, 0, 0, 62, 79, 80, 99, 101, 101, 111, 113, 131, 131, 137, 143, 152, 183, 185, 192, 197, 203, 208, 212, 212, 212, 226, 226, 227, 232, 286], "ζ = 1/2*": [40, 42, 60, 66, 71, 77, 86, 91, 99, 102, 114, 119, 126, 130, 149, 158, 165, 184, 192, 198, 201, 206, 206, 214, 216, 223, 225, 230, 244, 274], "ζ = 1": [55, 55, 64, 70, 70, 75, 84, 86, 86, 86, 110, 110, 125, 143, 143, 162, 162, 190, 198, 199, 199, 204, 208, 211, 211, 222, 232, 241, 241, 246]}, "(ζ, ζ, 0)": {"ζ = 0": [0, 0, 0, 62, 79, 80, 99, 101, 101, 111, 113, 131, 131, 137, 143, 152, 183, 185, 192, 197, 203, 208, 212, 212, 212, 226, 226, 227, 232, 286], "ζ = 1/4*": [29, 38, 57, 67, 74, 79, 85, 97, 103, 108, 112, 116, 130, 133, 144, 160, 169, 187, 190, 197, 203, 206, 209, 212, 218, 220, 224, 232, 242, 280], "ζ = 1/2": [49, 52, 56, 70, 72, 78, 81, 101, 104, 107, 113, 119, 120, 135, 138, 153, 163, 183, 192, 196, 202, 207, 208, 212, 212, 224, 226, 228, 262, 263]}, "(0, 0, ζ)": {"ζ = 0": [0, 0, 0, 62, 62, 82, 99, 101, 101, 111, 114, 131, 131, 138, 143, 152, 152, 186, 192, 203, 203, 210, 212, 212, 212, 224, 227, 227, 232, 290], "ζ = 1/2*": [42, 46, 60, 61, 86, 102, 103, 104, 109, 110, 123, 144, 149, 153, 162, 163, 167, 182, 196, 197, 198, 203, 209, 211, 215, 240, 240, 245, 248, 268], "ζ = 1": [55, 55, 64, 70, 70, 75, 84, 86, 86, 86, 110, 110, 125, 143, 143, 162, 162, 190, 198, 199, 199, 204, 208, 211, 211, 222, 232, 241, 241, 246]}}, "density_of_states": {"bin_width_cm-1": 20, "percent_of_modes": [0, 1, 7, 7, 10, 11, 7, 9, 5, 10, 16, 8, 6, 3, 0]}, "mean_frequency_cm-1": 155, "mean_frequency_by_element_cm-1": {"Sr": 121, "Sn": 83, "S": 196}, "debye_temperature_of_the_mean_frequency_K": 297, "widest_gap_cm-1": 0, "zero_point_energy_meV_per_atom": 28.7, "vibrational_free_energy_meV_per_atom": {"50 K": 28, "100 K": 24, "200 K": 3, "298 K": -29, "600 K": -169, "1000 K": -415}, "vibrational_entropy_J_per_K_mol_atoms": {"50 K": 4.1, "100 K": 12.6, "200 K": 26.4, "298 K": 35.6, "600 K": 52.5, "1000 K": 65.1}, "isochoric_heat_capacity_J_per_K_mol_atoms": {"50 K": 8.0, "100 K": 16.6, "200 K": 22.2, "298 K": 23.7, "600 K": 24.6, "1000 K": 24.8}, "isochoric_specific_heat_at_298_K_J_per_g_K": 0.376, "mean_on_site_force_constant_N_per_m": {"Sr": 85, "Sn": 67, "S": 77}, "rms_displacement_along_one_axis_at_298_K_Å": {"Sr": 0.098, "Sn": 0.126, "S": 0.103}, "rms_displacement_along_one_axis_at_0_K_Å": {"Sr": 0.043, "Sn": 0.046, "S": 0.055}, "rms_displacement_by_axis_at_298_K_Å": {"Sr": {"c": 0.097, "perpendicular to c": 0.098}, "Sn": {"c": 0.1, "perpendicular to c": 0.137}, "S": {"c": 0.1, "perpendicular to c": 0.104}}}, "ground_state": {"method": "r²SCAN+rVV10", "program": "dft", "energy_above_hull_meV_per_atom": 24, "magnetic_order": "none"}, "notes_on_the_results": {"notes": ["The zone's boundary is listed only where a wave doubles the cell. The softest mode there has 69% of its kinetic energy on Sn and 24% on Sr, and moves the atoms mostly perpendicular to c. Sn moves furthest.", "The spectrum has no gap wider than 6 cm⁻¹."]}, "run_times": {"this_property": ["r²SCAN+rVV10 single point, 72 runs: from 9 s (10 atoms, 128 k-points) to 26 s (20 atoms, 64 k-points) on 16 vCPUs (AMD EPYC), summing to 22 min.", "r²SCAN DFPT permittivity and Born charges with their ground state (10 atoms, 48 k-points, 192-point k-mesh for the density and further k-points of its own for the field's response): 54 s on 16 vCPUs (AMD EPYC).", "phonopy, phonon spectrum and thermal properties from given force constants (10 atoms): 3 s on 4 vCPUs (AMD EPYC).", "phonopy, phonon density of states from given force constants (10 atoms): 3 s on 4 vCPUs (AMD EPYC).", "phonopy, phonon dispersion from given force constants (10 atoms): 2 s on 4 vCPUs (AMD EPYC).", "Together these used 6.2 vCPU-hours."]}}